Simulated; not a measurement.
{"series": "on α-cristobalite SiO₂(101) with 4.9 single silanols per nm²: first WF₆ binds at O–H and loses F as HF; and in this step a molecule swaps H for the grafted group's F", "what_changes": "the molecule", "about": "These values are gathered from the members' own records, and the series may have further members that aren't given here. A pair of members is compared in the methods that have both. The methods disagree on it if two put it in opposite orders, each by more than any stated margin, and it's otherwise too close to tell if one is within that margin. Signs are counted likewise. A percentage is null where the mean size is within the margin. Agreement between methods doesn't show that they're right.", "quantities": [{"quantity": "the barrier from the lowest earlier minimum on the surface to the saddle, in eV", "methods_and_checks": ["Plane-wave PAW DFT on slabs in the DFT code, with no zero-point terms. A learned potential proposed the structures, r²SCAN+rVV10 converged them, and any other method is a single point on those. This sort of step hasn't been checked against measurements. Where 17 of our saddles' energies from the gas were set against experiments, mostly for small molecules on silicon and metals, r²SCAN+rVV10 was off by 0.38 eV on average (70% of their mean size), and too low in 16. On the same structures the error was 0.30 eV (55%) in rev-vdW-DF2, 0.28 eV (51%) in RPBE. RPBE has no dispersion term, so can put a state that dispersion binds, as it does a large adsorbed molecule, far too high. The methods' agreement is therefore also counted without it."], "members": [{"member": "AlHMe₂ monomer", "r²SCAN+rVV10": 0.6, "HSE06-D3(BJ)": 0.67, "rev-vdW-DF2": 0.63, "RPBE": 0.82, "ωB97M-V": 0.66}, {"member": "BH₃ monomer", "note": "Its own record lists a doubt.", "r²SCAN+rVV10": 0.85, "HSE06-D3(BJ)": 0.92, "rev-vdW-DF2": 0.93, "RPBE": 1.14, "ωB97M-V": 0.79}, {"member": "GeH₄", "note": "Its own record lists a doubt.", "r²SCAN+rVV10": 1.32, "HSE06-D3(BJ)": 1.39, "rev-vdW-DF2": 1.33, "RPBE": 1.61, "ωB97M-V": 1.35}, {"member": "SiH₄", "note": "Its own record lists a doubt.", "r²SCAN+rVV10": 1.02, "HSE06-D3(BJ)": 1.1, "rev-vdW-DF2": 1.05, "RPBE": 1.25, "ωB97M-V": 1.08}, {"member": "Si₂H₆", "note": "Its own record lists a doubt.", "r²SCAN+rVV10": 1.03, "HSE06-D3(BJ)": 1.09, "rev-vdW-DF2": 1.03, "RPBE": 1.21, "ωB97M-V": 1.13}], "agreement": {"margin": 0.03, "all methods but RPBE": {"on_each_member's_sign": {"agree": 5, "disagree": 0}, "on_each_pair's_order": {"agree": 9, "disagree": 0, "too_close_to_tell": 1}}, "all methods": {"on_each_member's_sign": {"agree": 5, "disagree": 0}, "on_each_pair's_order": {"agree": 9, "disagree": 1}}, "HSE06-D3(BJ) against r²SCAN+rVV10": {"on_each_member's_sign": {"agree": 5, "disagree": 0}, "on_each_pair's_order": {"agree": 9, "disagree": 0, "too_close_to_tell": 1}, "mean_difference": 0.07, "mean_absolute_difference_as_percent_of_the_mean_size": 7.3, "mean_absolute_difference_in_changes_between_members_as_percent_of_their_mean_size": 2.5}, "rev-vdW-DF2 against r²SCAN+rVV10": {"on_each_member's_sign": {"agree": 5, "disagree": 0}, "on_each_pair's_order": {"agree": 9, "disagree": 0, "too_close_to_tell": 1}, "mean_difference": 0.03, "mean_absolute_difference_as_percent_of_the_mean_size": 3.1, "mean_absolute_difference_in_changes_between_members_as_percent_of_their_mean_size": 11.1}, "ωB97M-V against r²SCAN+rVV10": {"on_each_member's_sign": {"agree": 5, "disagree": 0}, "on_each_pair's_order": {"agree": 9, "disagree": 0, "too_close_to_tell": 1}, "mean_difference": 0.038, "mean_absolute_difference_as_percent_of_the_mean_size": 6.4, "mean_absolute_difference_in_changes_between_members_as_percent_of_their_mean_size": 21.6}, "RPBE against r²SCAN+rVV10": {"on_each_member's_sign": {"agree": 5, "disagree": 0}, "on_each_pair's_order": {"agree": 9, "disagree": 0, "too_close_to_tell": 1}, "mean_difference": 0.242, "mean_absolute_difference_as_percent_of_the_mean_size": 25.1, "mean_absolute_difference_in_changes_between_members_as_percent_of_their_mean_size": 17.9}}}, {"quantity": "the largest rise on the whole way from the reactants to the products, any desorption included, in eV", "methods_and_checks": ["Plane-wave PAW DFT on slabs in the DFT code, with no zero-point terms. A learned potential proposed the structures, r²SCAN+rVV10 converged them, and any other method is a single point on those. This sort of step hasn't been checked against measurements. Where 17 of our saddles' energies from the gas were set against experiments, mostly for small molecules on silicon and metals, r²SCAN+rVV10 was off by 0.38 eV on average (70% of their mean size), and too low in 16. On the same structures the error was 0.30 eV (55%) in rev-vdW-DF2, 0.28 eV (51%) in RPBE. RPBE has no dispersion term, so can put a state that dispersion binds, as it does a large adsorbed molecule, far too high. The methods' agreement is therefore also counted without it."], "members": [{"member": "AlHMe₂ monomer", "r²SCAN+rVV10": 1.65, "HSE06-D3(BJ)": 1.52, "rev-vdW-DF2": 1.32, "RPBE": 0.82, "ωB97M-V": 1.59}, {"member": "BH₃ monomer", "note": "Its own record lists a doubt.", "r²SCAN+rVV10": 1.14, "HSE06-D3(BJ)": 1.05, "rev-vdW-DF2": 1.09, "RPBE": 1.14, "ωB97M-V": 0.89}, {"member": "GeH₄", "note": "Its own record lists a doubt.", "r²SCAN+rVV10": 1.62, "HSE06-D3(BJ)": 1.5, "rev-vdW-DF2": 1.49, "RPBE": 1.8, "ωB97M-V": 1.45}, {"member": "SiH₄", "note": "Its own record lists a doubt.", "r²SCAN+rVV10": 1.02, "HSE06-D3(BJ)": 1.1, "rev-vdW-DF2": 1.05, "RPBE": 1.43, "ωB97M-V": 1.08}, {"member": "Si₂H₆", "note": "Its own record lists a doubt.", "r²SCAN+rVV10": 1.03, "HSE06-D3(BJ)": 1.09, "rev-vdW-DF2": 1.03, "RPBE": 1.55, "ωB97M-V": 1.13}], "agreement": {"margin": 0.03, "all methods but RPBE": {"on_each_member's_sign": {"agree": 5, "disagree": 0}, "on_each_pair's_order": {"agree": 6, "disagree": 3, "too_close_to_tell": 1}}, "all methods": {"on_each_member's_sign": {"agree": 5, "disagree": 0}, "on_each_pair's_order": {"agree": 3, "disagree": 6, "too_close_to_tell": 1}}, "HSE06-D3(BJ) against r²SCAN+rVV10": {"on_each_member's_sign": {"agree": 5, "disagree": 0}, "on_each_pair's_order": {"agree": 6, "disagree": 2, "too_close_to_tell": 2}, "mean_difference": -0.04, "mean_absolute_difference_as_percent_of_the_mean_size": 7.4, "mean_absolute_difference_in_changes_between_members_as_percent_of_their_mean_size": 32.4}, "rev-vdW-DF2 against r²SCAN+rVV10": {"on_each_member's_sign": {"agree": 5, "disagree": 0}, "on_each_pair's_order": {"agree": 8, "disagree": 0, "too_close_to_tell": 2}, "mean_difference": -0.096, "mean_absolute_difference_as_percent_of_the_mean_size": 8.4, "mean_absolute_difference_in_changes_between_members_as_percent_of_their_mean_size": 45.9}, "ωB97M-V against r²SCAN+rVV10": {"on_each_member's_sign": {"agree": 5, "disagree": 0}, "on_each_pair's_order": {"agree": 6, "disagree": 2, "too_close_to_tell": 2}, "mean_difference": -0.064, "mean_absolute_difference_as_percent_of_the_mean_size": 9.9, "mean_absolute_difference_in_changes_between_members_as_percent_of_their_mean_size": 50.3}, "RPBE against r²SCAN+rVV10": {"on_each_member's_sign": {"agree": 5, "disagree": 0}, "on_each_pair's_order": {"agree": 3, "disagree": 5, "too_close_to_tell": 2}, "mean_difference": 0.056, "mean_absolute_difference_as_percent_of_the_mean_size": 30.0, "mean_absolute_difference_in_changes_between_members_as_percent_of_their_mean_size": 168.1}}}, {"quantity": "the saddle's energy from the gas, in eV", "methods_and_checks": ["Plane-wave PAW DFT on slabs in the DFT code, with no zero-point terms. A learned potential proposed the structures, r²SCAN+rVV10 converged them, and any other method is a single point on those. This sort of step hasn't been checked against measurements. Where 17 of our saddles' energies from the gas were set against experiments, mostly for small molecules on silicon and metals, r²SCAN+rVV10 was off by 0.38 eV on average (70% of their mean size), and too low in 16. On the same structures the error was 0.30 eV (55%) in rev-vdW-DF2, 0.28 eV (51%) in RPBE. RPBE has no dispersion term, so can put a state that dispersion binds, as it does a large adsorbed molecule, far too high. The methods' agreement is therefore also counted without it."], "members": [{"member": "AlHMe₂ monomer", "r²SCAN+rVV10": -0.79, "HSE06-D3(BJ)": -0.76, "rev-vdW-DF2": -0.58, "RPBE": 0.31, "ωB97M-V": -0.65}, {"member": "BH₃ monomer", "note": "Its own record lists a doubt.", "r²SCAN+rVV10": -0.07, "HSE06-D3(BJ)": -0.04, "rev-vdW-DF2": 0.07, "RPBE": 0.67, "ωB97M-V": -0.03}, {"member": "GeH₄", "note": "Its own record lists a doubt.", "r²SCAN+rVV10": 1.04, "HSE06-D3(BJ)": 1.07, "rev-vdW-DF2": 1.1, "RPBE": 1.8, "ωB97M-V": 1.06}, {"member": "SiH₄", "note": "Its own record lists a doubt.", "r²SCAN+rVV10": 0.74, "HSE06-D3(BJ)": 0.78, "rev-vdW-DF2": 0.82, "RPBE": 1.43, "ωB97M-V": 0.79}, {"member": "Si₂H₆", "note": "Its own record lists a doubt.", "r²SCAN+rVV10": 0.65, "HSE06-D3(BJ)": 0.65, "rev-vdW-DF2": 0.71, "RPBE": 1.55, "ωB97M-V": 0.72}], "agreement": {"margin": 0.03, "all methods but RPBE": {"on_each_member's_sign": {"agree": 4, "disagree": 1}, "on_each_pair's_order": {"agree": 10, "disagree": 0}}, "all methods": {"on_each_member's_sign": {"agree": 3, "disagree": 2}, "on_each_pair's_order": {"agree": 9, "disagree": 1}}, "HSE06-D3(BJ) against r²SCAN+rVV10": {"on_each_member's_sign": {"agree": 5, "disagree": 0}, "on_each_pair's_order": {"agree": 10, "disagree": 0}, "mean_difference": 0.026, "mean_absolute_difference_as_percent_of_the_mean_size": 4.0, "mean_absolute_difference_in_changes_between_members_as_percent_of_their_mean_size": 1.8}, "rev-vdW-DF2 against r²SCAN+rVV10": {"on_each_member's_sign": {"agree": 4, "disagree": 1}, "on_each_pair's_order": {"agree": 10, "disagree": 0}, "mean_difference": 0.11, "mean_absolute_difference_as_percent_of_the_mean_size": 16.7, "mean_absolute_difference_in_changes_between_members_as_percent_of_their_mean_size": 8.5}, "ωB97M-V against r²SCAN+rVV10": {"on_each_member's_sign": {"agree": 4, "disagree": 0, "too_close_to_tell": 1}, "on_each_pair's_order": {"agree": 10, "disagree": 0}, "mean_difference": 0.064, "mean_absolute_difference_as_percent_of_the_mean_size": 9.7, "mean_absolute_difference_in_changes_between_members_as_percent_of_their_mean_size": 6.0}, "RPBE against r²SCAN+rVV10": {"on_each_member's_sign": {"agree": 3, "disagree": 2}, "on_each_pair's_order": {"agree": 9, "disagree": 1}, "mean_difference": 0.838, "mean_absolute_difference_as_percent_of_the_mean_size": 127.4, "mean_absolute_difference_in_changes_between_members_as_percent_of_their_mean_size": 21.9}}}, {"quantity": "the adsorption energy, in eV", "methods_and_checks": ["Plane-wave PAW DFT on slabs in the DFT code, with no zero-point terms. A learned potential proposed the structures, r²SCAN+rVV10 converged them, and any other method is a single point on those. This sort of step hasn't been checked against measurements. Where 17 of our saddles' energies from the gas were set against experiments, mostly for small molecules on silicon and metals, r²SCAN+rVV10 was off by 0.38 eV on average (70% of their mean size), and too low in 16. On the same structures the error was 0.30 eV (55%) in rev-vdW-DF2, 0.28 eV (51%) in RPBE. RPBE has no dispersion term, so can put a state that dispersion binds, as it does a large adsorbed molecule, far too high. The methods' agreement is therefore also counted without it."], "members": [{"member": "AlHMe₂ monomer", "r²SCAN+rVV10": -1.39, "HSE06-D3(BJ)": -1.42, "rev-vdW-DF2": -1.2, "RPBE": -0.51, "ωB97M-V": -1.31}, {"member": "BH₃ monomer", "note": "Its own record lists a doubt.", "r²SCAN+rVV10": -0.92, "HSE06-D3(BJ)": -0.96, "rev-vdW-DF2": -0.87, "RPBE": -0.47, "ωB97M-V": -0.83}, {"member": "GeH₄", "note": "Its own record lists a doubt.", "r²SCAN+rVV10": -0.28, "HSE06-D3(BJ)": -0.32, "rev-vdW-DF2": -0.23, "RPBE": 0.19, "ωB97M-V": -0.29}, {"member": "SiH₄", "note": "Its own record lists a doubt.", "r²SCAN+rVV10": -0.28, "HSE06-D3(BJ)": -0.32, "rev-vdW-DF2": -0.24, "RPBE": 0.18, "ωB97M-V": -0.29}, {"member": "Si₂H₆", "note": "Its own record lists a doubt.", "r²SCAN+rVV10": -0.38, "HSE06-D3(BJ)": -0.44, "rev-vdW-DF2": -0.32, "RPBE": 0.33, "ωB97M-V": -0.41}], "agreement": {"margin": 0.03, "all methods but RPBE": {"on_each_member's_sign": {"agree": 5, "disagree": 0}, "on_each_pair's_order": {"agree": 9, "disagree": 0, "too_close_to_tell": 1}}, "all methods": {"on_each_member's_sign": {"agree": 2, "disagree": 3}, "on_each_pair's_order": {"agree": 7, "disagree": 2, "too_close_to_tell": 1}}, "HSE06-D3(BJ) against r²SCAN+rVV10": {"on_each_member's_sign": {"agree": 5, "disagree": 0}, "on_each_pair's_order": {"agree": 9, "disagree": 0, "too_close_to_tell": 1}, "mean_difference": -0.042, "mean_absolute_difference_as_percent_of_the_mean_size": 6.5, "mean_absolute_difference_in_changes_between_members_as_percent_of_their_mean_size": 2.1}, "rev-vdW-DF2 against r²SCAN+rVV10": {"on_each_member's_sign": {"agree": 5, "disagree": 0}, "on_each_pair's_order": {"agree": 9, "disagree": 0, "too_close_to_tell": 1}, "mean_difference": 0.078, "mean_absolute_difference_as_percent_of_the_mean_size": 12.0, "mean_absolute_difference_in_changes_between_members_as_percent_of_their_mean_size": 10.8}, "ωB97M-V against r²SCAN+rVV10": {"on_each_member's_sign": {"agree": 5, "disagree": 0}, "on_each_pair's_order": {"agree": 9, "disagree": 0, "too_close_to_tell": 1}, "mean_difference": 0.024, "mean_absolute_difference_as_percent_of_the_mean_size": 6.8, "mean_absolute_difference_in_changes_between_members_as_percent_of_their_mean_size": 11.5}, "RPBE against r²SCAN+rVV10": {"on_each_member's_sign": {"agree": 2, "disagree": 3}, "on_each_pair's_order": {"agree": 7, "disagree": 2, "too_close_to_tell": 1}, "mean_difference": 0.594, "mean_absolute_difference_as_percent_of_the_mean_size": 91.4, "mean_absolute_difference_in_changes_between_members_as_percent_of_their_mean_size": 38.8}}}, {"quantity": "the reaction energy, in eV", "methods_and_checks": ["Plane-wave PAW DFT on slabs in the DFT code, with no zero-point terms. A learned potential proposed the structures, r²SCAN+rVV10 converged them, and any other method is a single point on those. This sort of step hasn't been checked against measurements. Where 17 of our saddles' energies from the gas were set against experiments, mostly for small molecules on silicon and metals, r²SCAN+rVV10 was off by 0.38 eV on average (70% of their mean size), and too low in 16. On the same structures the error was 0.30 eV (55%) in rev-vdW-DF2, 0.28 eV (51%) in RPBE. RPBE has no dispersion term, so can put a state that dispersion binds, as it does a large adsorbed molecule, far too high. The methods' agreement is therefore also counted without it."], "members": [{"member": "AlHMe₂ monomer", "note": "In HSE06-D3(BJ) and RPBE another of its products lies lower.", "r²SCAN+rVV10": -0.42, "HSE06-D3(BJ)": -0.36, "rev-vdW-DF2": -0.3, "RPBE": 0.14, "ωB97M-V": -0.57}, {"member": "BH₃ monomer", "note": "Its own record lists a doubt. In RPBE another of its products lies lower.", "r²SCAN+rVV10": 0.11, "HSE06-D3(BJ)": 0.11, "rev-vdW-DF2": 0.16, "RPBE": 0.6, "ωB97M-V": -0.05}, {"member": "GeH₄", "note": "Its own record lists a doubt. In RPBE another of its products lies lower.", "r²SCAN+rVV10": 1.18, "HSE06-D3(BJ)": 1.19, "rev-vdW-DF2": 1.23, "RPBE": 1.62, "ωB97M-V": 0.99}, {"member": "SiH₄", "note": "Its own record lists a doubt. In HSE06-D3(BJ), rev-vdW-DF2 and RPBE another of its products lies lower.", "r²SCAN+rVV10": 0.38, "HSE06-D3(BJ)": 0.41, "rev-vdW-DF2": 0.48, "RPBE": 0.92, "ωB97M-V": 0.19}, {"member": "Si₂H₆", "note": "Its own record lists a doubt. In RPBE another of its products lies lower.", "r²SCAN+rVV10": 0.46, "HSE06-D3(BJ)": 0.49, "rev-vdW-DF2": 0.55, "RPBE": 1.0, "ωB97M-V": 0.27}], "agreement": {"margin": 0.03, "all methods but RPBE": {"on_each_member's_sign": {"agree": 4, "disagree": 1}, "on_each_pair's_order": {"agree": 10, "disagree": 0}}, "all methods": {"on_each_member's_sign": {"agree": 3, "disagree": 2}, "on_each_pair's_order": {"agree": 10, "disagree": 0}}, "HSE06-D3(BJ) against r²SCAN+rVV10": {"on_each_member's_sign": {"agree": 5, "disagree": 0}, "on_each_pair's_order": {"agree": 10, "disagree": 0}, "mean_difference": 0.026, "mean_absolute_difference_as_percent_of_the_mean_size": 5.1, "mean_absolute_difference_in_changes_between_members_as_percent_of_their_mean_size": 3.9}, "rev-vdW-DF2 against r²SCAN+rVV10": {"on_each_member's_sign": {"agree": 5, "disagree": 0}, "on_each_pair's_order": {"agree": 10, "disagree": 0}, "mean_difference": 0.082, "mean_absolute_difference_as_percent_of_the_mean_size": 16.1, "mean_absolute_difference_in_changes_between_members_as_percent_of_their_mean_size": 5.4}, "ωB97M-V against r²SCAN+rVV10": {"on_each_member's_sign": {"agree": 4, "disagree": 1}, "on_each_pair's_order": {"agree": 10, "disagree": 0}, "mean_difference": -0.176, "mean_absolute_difference_as_percent_of_the_mean_size": 34.5, "mean_absolute_difference_in_changes_between_members_as_percent_of_their_mean_size": 3.1}, "RPBE against r²SCAN+rVV10": {"on_each_member's_sign": {"agree": 4, "disagree": 1}, "on_each_pair's_order": {"agree": 10, "disagree": 0}, "mean_difference": 0.514, "mean_absolute_difference_as_percent_of_the_mean_size": 100.8, "mean_absolute_difference_in_changes_between_members_as_percent_of_their_mean_size": 8.2}}}]}